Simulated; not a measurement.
{"formula": "CrSbS4", "space_group": "C2/m", "property": "orbital make-up of the electronic states", "method": {"name": "r²SCAN+rVV10, with Löwdin's projections of the states", "program": "our DFT code", "known_error": "In our tests on 61 crystals, our DFT code and VASP agreed within 0.05 eV on a centre and 1 point on a share nine times in ten, but another choice of orbitals often changes a share by 10 to 60% of itself, and typically moves a centre by 0.1 eV, or by 0.3 for an early metal's d and 0.7 for a metal's p."}, "notes": ["Our DFT code projects the states on free atoms' orbitals, made orthogonal by Löwdin's method, and our own script averages over energy, so counts and shares are approximate.", "A shell's centre is the mean energy of the middle 80% of its filled states, over all its element's atoms, and its marks are the means around their 10% and 90% points. Its count includes its share of the bonds, so a formally empty shell has one too.", "Energies are from the valence-band top, and states are counted down to −17 eV. A shell may have gaps between its marks, so its centre is a mean and needn't be a level. Weight in a distant band can pull a mark far out, and the centre too.", "The shares of the highest filled and the lowest empty state are means over any states that are degenerate with them. Those within 0.3 eV can differ, since a flatter band nearby can outweigh that state.", "The rest of the states lies in shells that aren't named, such as most elements' outer s, or in no orbital, as between the atoms. Most metals' empty p shells aren't projected on, so their neighbours' counts and shares take in part of that weight.", "These states are calculated without spin–orbit coupling, which would split Sb 5p.", "The remaining notes are on the crystal's structure and ground state.", "Without a U, the gap in r²SCAN+rVV10 of a compound with moments on an open d shell can be several times too narrow.", "r²SCAN+rVV10 can choose the wrong magnetic order, or give one to a crystal that really has none."], "structure": {"cell": {"a": 13.066, "b": 3.55, "c": 6.092, "beta": 116.8}, "sites": [["Cr", "2a", 0, 0, 0], ["Sb", "2d", 0, 0.5, 0.5], ["S", "4i", 0.1233, 0, 0.8015], ["S", "4i", 0.3851, 0, 0.7304]], "relaxed_in": "r²SCAN+rVV10", "starting_structure": "a calculated one from the Open Quantum Materials Database"}, "values": {"filled_shells": {"Cr 3d": {"electrons_per_atom": 4.7, "centre_eV": -2.0, "lower_mark_eV": -5.3, "upper_mark_eV": -0.7}, "Sb 5s": {"electrons_per_atom": 1.4, "centre_eV": -10.31, "lower_mark_eV": -15.0, "upper_mark_eV": -5.8}, "Sb 5p": {"electrons_per_atom": 2.4, "centre_eV": null, "lower_mark_eV": null, "upper_mark_eV": -2.8}, "S 3p": {"electrons_per_atom": 4.5, "centre_eV": -2.62, "lower_mark_eV": -5.4, "upper_mark_eV": -0.7}}, "shares_within_0.3_eV_of_the_valence_band_top_percent": {"S 3p": 80, "Cr 3d": 17, "the rest": 2}, "shares_within_0.3_eV_of_the_conduction_band_bottom_percent": {"S 3p": 47, "Cr 3d": 26, "Sb 5s": 20, "Sb 5p": 3, "the rest": 4}, "shares_of_the_highest_filled_state_percent": {"S 3p": 98, "the rest": 1}, "shares_of_the_lowest_empty_state_percent": {"S 3p": 44, "Cr 3d": 32, "Sb 5s": 16, "Sb 5p": 3, "the rest": 5}}, "ground_state": {"method": "r²SCAN+rVV10", "program": "our DFT code", "energy_above_hull_meV_per_atom": 19, "magnetic_order": "antiferromagnetic"}, "notes_on_the_results": {"notes": ["Part of Sb 5p lies far down, among the s bands, which pull its lower mark down to −13.2 eV, and can pull its centre too, which comes out at −6.56 eV, so neither is given as a value."]}, "run_times": {"this_property": ["Our DFT code, r²SCAN+rVV10 single point with density of states (12 atoms, 9×9×9 k-mesh, 16×16×16 k-mesh for the density of states, spin-polarised): 5.2 min on 16 vCPUs (AMD EPYC)."]}}